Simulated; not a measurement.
{"material": "amorphous Ge₁₈In₁₆Se₃₇S₂₉", "nominal_atomic_percent": {"Ge": 18.0, "In": 16.0, "S": 29.0, "Se": 37.0}, "how_its_cells_were_made": "A learned potential (a NEP) cooled 6 melts of about 100 atoms (starting temperature 1200 K) at 0.7 K/ps, under 0.3 GPa, and another, PET-MAD, annealed them. VASP, in r²SCAN+rVV10 without spin, then relaxed each glass's atoms and volume at 0 K. The melts were cooled under a load, which was chosen to bring six trial glasses near their measured densities. So fast a quench leaves more disorder than a real glass has, and the composition may really crystallise or unmix.", "cell": "Number 1 of 6. One cell's values scatter about the glass's.", "atoms_in_the_cell": {"Ge": 18, "In": 16, "S": 29, "Se": 37}, "structure": {"method": "A learned potential's quench, last relaxed in r²SCAN+rVV10 by our DFT code.", "cubic_cell_side_angstrom": 14.047, "positions_angstrom": {"Ge": [[1.06, 3.17, 7.61], [11.57, 12.41, 0.21], [6.04, 10.85, 3.07], [3.91, 2.43, 4.81], [12.33, 9.38, 8.44], [9.95, 1.3, 1.69], [4.14, 7.92, 11.31], [1.31, 8.97, 0.88], [9.89, 4.66, 5.8], [1.91, 6.92, 3.06], [4.01, 12.85, 0.7], [6.71, 0.56, 10.31], [12.36, 13.61, 3.2], [8.49, 11.43, 5.52], [4.07, 1.37, 13.36], [1.11, 0.72, 5.35], [1.87, 5.35, 9.95], [8.8, 6.78, 12.25]], "In": [[5.0, 13.03, 7.08], [7.29, 3.68, 3.36], [9.08, 4.47, 9.58], [2.02, 5.45, 13.77], [11.97, 1.82, 9.46], [11.47, 9.24, 5.1], [1.6, 10.13, 9.8], [6.46, 2.46, 7.48], [5.53, 4.55, 11.03], [12.08, 6.1, 11.2], [12.08, 11.76, 10.99], [10.25, 6.17, 2.24], [8.0, 7.78, 4.27], [4.88, 9.53, 6.3], [13.98, 13.27, 8.28], [9.57, 13.2, 9.05]], "S": [[10.67, 11.51, 5.67], [7.84, 4.8, 12.2], [7.53, 12.67, 10.71], [3.32, 3.74, 10.08], [5.58, 1.05, 5.46], [0.43, 12.33, 10.6], [8.32, 1.71, 9.19], [8.56, 6.35, 6.22], [1.08, 11.1, 0.31], [6.16, 8.69, 2.94], [10.85, 4.13, 7.74], [3.18, 8.4, 1.92], [12.1, 11.68, 2.22], [10.99, 14.01, 11.02], [10.67, 10.71, 9.25], [7.95, 11.94, 3.41], [6.27, 8.14, 10.54], [0.65, 7.59, 13.39], [11.53, 7.84, 7.15], [7.81, 5.92, 2.39], [2.91, 7.31, 9.51], [2.46, 1.18, 3.66], [1.66, 4.96, 2.14], [3.53, 13.37, 12.62], [0.49, 5.25, 8.18], [11.68, 0.13, 7.61], [4.95, 0.82, 8.96], [2.13, 13.78, 7.03], [4.86, 0.76, 1.34]], "Se": [[0.57, 1.75, 9.48], [8.46, 2.75, 5.46], [10.12, 8.72, 2.97], [6.6, 4.86, 8.6], [11.53, 10.43, 13.09], [5.58, 11.12, 0.74], [3.19, 9.95, 11.91], [11.03, 3.56, 11.15], [7.83, 13.2, 6.94], [4.2, 10.88, 8.44], [2.17, 6.93, 5.44], [4.47, 7.03, 5.82], [7.59, 9.47, 6.49], [0.32, 4.82, 11.69], [2.2, 2.69, 13.36], [13.92, 12.88, 4.75], [11.81, 2.66, 0.98], [7.33, 8.67, 12.42], [2.0, 12.28, 1.92], [9.82, 7.08, 10.09], [13.52, 1.11, 1.41], [10.77, 6.78, 13.64], [4.76, 4.07, 3.4], [3.33, 3.47, 6.88], [13.46, 13.8, 13.56], [13.78, 2.61, 5.76], [13.8, 8.12, 2.62], [8.06, 2.5, 1.2], [6.12, 2.06, 12.17], [0.16, 10.57, 7.48], [13.99, 9.47, 4.56], [9.51, 13.54, 0.25], [13.38, 8.51, 10.39], [10.54, 0.8, 3.95], [11.53, 4.87, 4.09], [4.36, 11.54, 4.67], [4.45, 6.23, 12.97]]}}, "density": {"method": "The volume that VASP's r²SCAN+rVV10 gave after the learned potential's quench.", "known_error": "It was about 4% under the measured density in 32 chalcogenide glasses and films.", "g_per_cm3": 4.19}, "thermal_conductivity": {"method": "Calculated by the harmonic theory of Allen and Feldman, in r²SCAN+rVV10 without spin, by our plane-wave PAW DFT code. That relaxed the cell's atoms again at its volume, to 0.003 eV/Å, and found its force constants by perturbation theory, at 300 eV and Γ. They were interpolated to 4×4×4 wavevectors, with the long-ranged forces of the Born charges. A mode's diffusivity sums its couplings to the others by the heat flux, and we gave that sum's delta function a Gaussian's standard deviation of 0.49 meV, which is four spacings of the lower half of the modes. The modes have Bose–Einstein statistics, and the structure is frozen at every temperature. Anharmonicity, the long free paths of sound waves, any electrons' heat and a film's interfaces are left out.", "known_error": "It usually reads low, and it failed its check on changes. For about 35 chalcogenide glasses and films at room temperature, it gave a median of about 0.75 of the measured value, and 0.6 to 1.15 for eight in ten. Most bulk selenides read about 0.7, as did Ge₂Sb₂Te₅, the best-measured film, while one laboratory's films and two Te-rich glasses mostly read high. It followed the changes among bulk Ge–Ga–Se glasses, but among like tellurides it did worse than assuming none. Other temperatures are unchecked, and many such glasses soften or crystallise below 600 K.", "at_300_k_w_per_m_k": 0.175, "along_x_y_and_z_at_300_k_w_per_m_k": [0.184, 0.182, 0.158], "by_temperature_w_per_m_k": {"100 K": 0.151, "150 K": 0.164, "200 K": 0.17, "250 K": 0.173, "300 K": 0.175, "400 K": 0.177, "500 K": 0.178, "600 K": 0.178}}, "dielectric_response": {"method": "Perturbation theory in r²SCAN+rVV10 by our DFT code, on one shifted k-point, with the ions' part from the harmonic modes at Γ. One soft mode can dominate that part in a cell.", "known_error": "These weren't checked against measurements, and defect levels in a quenched cell's gap can inflate them. In 99 chalcogenide cells the electronic constant was a median 6% above that of a method in VASP, and the static one 9%.", "electronic_dielectric_constant": 6.38, "static_dielectric_constant": 15.1, "mean_born_charges_e": {"Ge": 2.6, "In": 3.16, "S": -1.73, "Se": -1.28}}, "run_times": ["r²SCAN+rVV10 relaxation, perturbation theory with a field and Allen–Feldman sums in our DFT code (100 atoms): 979 s on 16 vCPUs (AMD EPYC)."]}